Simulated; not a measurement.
{"formula": "YMg2Au8", "space_group": "C2/m", "property": "optical response and colour of a metal", "method": {"name": "r²SCAN", "program": "dft", "known_error": "In our tests on 21 metals, its reflectance near 633 nm missed the measured one by 4 percentage points in the median, but by 19 to 28 in copper, TiN and AuAl₂, and in an earlier test by 38 in VN."}, "notes": ["The spectrum is that of independent particles, without local fields or spin–orbit coupling. The free electrons' damping isn't calculated, but taken as 0.1 eV. The transitions between bands are smeared by 0.1 eV, and their lifetimes, which would smooth peaks and dips, are left out.", "A reflectance is a flat surface's at normal incidence, and the colour is that of its mirror reflection in daylight. They and ε are means over polarisations. The film is free-standing and has that mean ε, and the sunlight is AM1.5G. The sphere is far smaller than the wavelength, and a value for a range is a mean over photon energy.", "r²SCAN puts the filled d bands of Au too high, so any transitions from them begin too low, in a true metal by some tenths of an eV.", "The lowest plasmon is taken as the first energy at which ε₁ rises through zero with an ε₂ under 2, or under 5 if that zero is sharp."], "structure": {"cell": {"a": 14.993, "b": 4.147, "c": 6.729, "beta": 106.31}, "sites": [["Y", "2a", 0, 0, 0], ["Mg", "4i", 0.277, 0, 0.3424], ["Au", "4i", 0.1056, 0, 0.4613], ["Au", "4i", 0.1819, 0, 0.9091], ["Au", "4i", 0.3561, 0, 0.7974], ["Au", "4i", 0.4565, 0, 0.2811]], "relaxed_in": "r²SCAN", "starting_structure": "a calculated one from the Alexandria database"}, "values": {"unscreened_plasma_energy_of_free_electrons_eV": 5.14, "least_unscreened_plasma_energy_over_polarisations_eV": 5.03, "polarisation_of_plasmon_and_onset": "none, as they are those of the mean ε", "lowest_plasmon_eV": null, "interband_onset_eV": null, "reflectance_percent": {"450 nm": 59, "550 nm": 70, "633 nm": 71, "650 nm": 71}, "permittivity_at_633_nm": {"ε1": -15, "ε2": 20}, "interband_ε2": {"0.5 eV": 68, "0.75 eV": 54, "1 eV": 51, "1.25 eV": 42, "1.5 eV": 31, "2 eV": 18, "3 eV": 8.0, "5 eV": 5.6}, "plasmonic_quality_−ε1/ε2_at_633_nm": 0.77, "colour_CIELAB": {"L*": 87, "a*": -2, "b*": 8, "C*": 8}, "sunlight_absorbed_by_an_opaque_piece_percent": 31, "daylight_through_a_10_nm_film_percent": 26, "width_of_hyperbolic_range_eV": 0.0, "absorption_of_a_small_sphere_in_water_um2_per_um3": {"400 to 700 nm": 21, "700 to 1350 nm": 3.5}, "mean_interband_ε2_from_800_to_2500_nm": 49}, "ground_state": {"method": "r²SCAN", "program": "dft", "energy_above_hull_meV_per_atom": 29, "magnetic_order": "none"}, "notes_on_the_results": {"notes": ["The free electrons' plasma energy is 5.14 eV (5.2 along b, 5.2 nearly perpendicular to the ab plane and 5.0 at 7° from a). The mean ε₁ first rises through zero at 8.97 eV, but with an ε₂ of 2.5 that is too damped to count as a plasmon. With such a loss a zero counts only if its width is under a fifth of its energy, and this one's width is 6.99 eV. The mean ε has no plasmon up to 22 eV.", "The mean ε₂ of the transitions between bands is already over 1 at 0.3 eV, the lowest energy that is looked at, so no onset is given.", "At 633 nm, depending on the polarisation, the reflectance runs from 67 to 75%, a contrast of 8 points.", "The absorption of a small sphere of it in water has no strong, clear peak between 0.5 and 5 eV, but rises to 79 μm² per μm³ by 5 eV. The sphere's plasmon needs ε₁ near −3.5 and a small ε₂."]}, "run_times": {"this_property": ["r²SCAN single point with independent-particle optics (11 atoms, 336 k-points, 157 bands, k·p interpolation between the k-points): 62 s on 16 vCPUs (AMD EPYC)."]}}